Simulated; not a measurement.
{"formula": "Ni7SnP2", "space_group": "I4/mmm", "property": "Bader charges", "method": {"name": "r²SCAN, with Bader's analysis of the density", "program": "our DFT code", "known_error": "In our tests on over 100 crystals, our DFT code's and VASP's mean charges of an element differed by 0.01 e in the median, and by about 0.3 e at most, in perchlorates, where our DFT code's match a calculation with all the electrons."}, "notes": ["Sites are numbered by element in the order of the structure's list, and are given only where an element's atoms differ by 0.05 e or more.", "A Bader charge is not an oxidation state: in a salt it's usually smaller, and in an alloy it also counts how the atoms share the space.", "Our own script averages the atoms' charges, and gives any maximum of the density on a bond between two like atoms of a non-metal or metalloid to those atoms.", "Electrons between the atoms, as in an electride, count as an atom's unless the density has a maximum there.", "The values leave out spin–orbit coupling."], "caution": "The crystal's structure or ground state is in some doubt; see the notes after the results.", "values": {"mean_charges_e": {"Ni": 0.04, "Sn": 0.51, "P": -0.38}, "charges_of_unlike_sites_e": {"Ni1": -0.17, "Ni2": 0.22, "Ni3": -0.01}, "mean_basin_volumes_Å3": {"Ni": 11.3, "Sn": 15.2, "P": 13.1}}, "structure": {"cell": {"a": 3.676, "c": 17.788}, "sites": [["Ni", "2a", 0, 0, 0], ["Ni", "4d", 0, 0.5, 0.25], ["Ni", "8g", 0, 0.5, 0.1062], ["Sn", "2b", 0, 0, 0.5], ["P", "4e", 0, 0, 0.175]], "relaxed_in": "r²SCAN", "starting_structure": "a calculated one from the Alexandria database"}, "ground_state": {"method": "r²SCAN", "program": "our DFT code", "energy_above_hull_meV_per_atom": 6, "magnetic_order": "ferromagnetic", "kind_of_order_is_decided_in_this_method": false}, "notes_on_the_results": {"notes": ["The remaining notes are on the crystal's structure and ground state.", "DFT often gives a metal weak moments that the real one lacks, so this one's may not be real."]}, "run_times": {"this_property": ["Our DFT code, r²SCAN single point with Bader charges (10 atoms, 800 k-points, spin-polarised): 64 s on 16 vCPUs (AMD EPYC)."]}}